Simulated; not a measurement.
{"formula": "Li4WO5", "space_group": "P-1", "property": "point defect", "of": {"defect": "S on O's site", "site": ["O", "2i", 0.1663, 0.8118, 0.5722]}, "method": {"name": "HSE06 supercell at one k-point, with the atoms held where r²SCAN left them after a search in PBEsol, and corrected for its size", "program": "VASP 6.6.1, with our DFT code for the band gap and the permittivities, and pydefect 0.10.1 for the correction"}, "notes": ["No charge more positive than +4 was calculated, though it may reach one, so a level may be missing. An electron that might trap itself beside it wasn't sought. Only the nearest neighbours are listed, so longer bonds may be left out.", "In such a compound of W, HSE06's gap may be too wide as well as too narrow, and the levels' depths err with it.", "The remaining notes are on the crystal's structure and ground state.", "In a wide-gap oxide of Ti, V, Nb, Ta, Mo or W, the gap in r²SCAN is typically 0 to 15% below the measured edge of absorption, by our tests."], "caution": "Some of these results are doubtful; see the notes after them.", "structure": {"cell": {"a": 5.059, "b": 5.094, "c": 7.703, "alpha": 108.5, "beta": 101.8, "gamma": 101.29}, "sites": [["Li", "1a", 0, 0, 0], ["Li", "1f", 0.5, 0, 0.5], ["Li", "2i", 0.0703, 0.1929, 0.6977], ["Li", "2i", 0.1945, 0.3846, 0.3893], ["Li", "2i", 0.2788, 0.5965, 0.0982], ["W", "2i", 0.3917, 0.7795, 0.7821], ["O", "2i", 0.0737, 0.6094, 0.8451], ["O", "2i", 0.1663, 0.8118, 0.5722], ["O", "2i", 0.2779, 0.0107, 0.249], ["O", "2i", 0.3684, 0.1752, 0.9583], ["O", "2i", 0.4494, 0.4313, 0.664]], "relaxed_in": "r²SCAN", "starting_structure": "a calculated one from the Open Quantum Materials Database"}, "values": {"host_band_gap_eV": 5.06, "stable_charges": null, "transition_levels": [{"charges": "+4/0", "above_valence_band_eV": 2.18, "below_conduction_band_eV": 2.88}, {"charges": "0/-2", "above_valence_band_eV": null, "below_conduction_band_eV": null}]}, "ground_state": {"method": "r²SCAN", "program": "our DFT code", "energy_above_hull_meV_per_atom": 0, "magnetic_order": "none"}, "notes_on_the_results": {"notes": ["Charges from +4 to −2 were calculated, in a supercell of 100 atoms whose images lie 10.1 Å apart. There, at one mean-value k-point, away from Γ, VASP relaxed 26 defect structures with PBEsol, and then, with r²SCAN, the best at each charge that the defect held. A relaxation stops, often at its first step in the second functional, once it is predicted to gain under 4 meV more in the first or 8 meV in the second, and that gain is counted. One that runs out of steps may have up to 50 meV left. The size correction (after Kumagai and Oba) uses a static permittivity of 15 to 23 by axis. Of three sites it is on the one that is lowest at a charge of 0, by 0.03 and 0.08 eV in PBEsol. Its other charges were started only there, and on another site its levels may differ. Of the five sites that O has, only three were calculated.", "VASP then ran HSE06 on seven of the defect's structures and on the perfect cell, with the atoms held. Those are the states that were stable in r²SCAN or might become so, and the hybrid hasn't tested any other charge. The valence-band top is the perfect cell's highest level, moved by r²SCAN's step from its k-point to the true top, and the gap of 5.1 eV is HSE06's by our DFT code. These values leave out spin–orbit coupling, which narrows the ground state's gap by 0.07 eV.", "The study in r²SCAN has these doubts. At a charge of −2, but for the move of the conduction-band bottom to HSE06's, electrons are bound hardly more deeply than in the perfect crystal, if at all, and may lie on the host. So that charge isn't counted. Whether a charge more negative than 0 is stable isn't known, since that turns on an energy that this method can't give. The hybrid ran only on its structures, so a level beside a charge of −2 isn't settled here either.", "As the Fermi level rises through the gap, the defect's charge seems to go from +4 to 0, then −2. (+4/0) lies 2.18 eV above the valence-band top and 2.88 eV below the conduction-band bottom. It takes more than one electron at once (negative U), and there the charge +3 lies 1.42 eV higher, +2 lies 0.60 eV higher and +1 lies 0.60 eV higher. (0/−2) isn't settled, and came out 4.13 eV above the valence-band top and 0.93 eV below the conduction-band bottom. It takes more than one electron at once (negative U), and there the charge −1 lies 0.21 eV higher.", "Counting from the valence-band top, the study from r²SCAN's energies, in the same gap, has (+4/0) at 2.08 eV; (0/−2) at 4.24 eV. Not all of that study's levels are settled.", "At a charge of 0, it has 5 Li at 2.24 to 2.35 Å and 1 W at 2.24 Å, where O had 1 W at 1.85 Å and 5 Li at 2.03 to 2.24 Å, and lies 0.3 Å off the site. At a charge of −2, it has 5 Li at 2.21 to 2.30 Å and 1 W at 2.33 Å, where O had 1 W at 1.85 Å and 5 Li at 2.03 to 2.24 Å. At a charge of +4, it has 2 O at 1.61 to 1.64 Å and 1 Li at 2.16 Å, where O had 1 W at 1.85 Å and 5 Li at 2.03 to 2.24 Å (of which 4 Li are now 2.33 to 3.04 Å away and 1 W is now 3.73 Å away), and lies 1.6 Å off the site, and one Li atom has moved 1.3 Å away from the defect's site.", "At a charge of +4, HSE06 leaves a force of 1.0 eV/Å, net of any in the perfect cell, on an atom, so that state might gain up to some tenths of an eV by relaxing.", "The remaining notes are on the crystal's structure and ground state.", "Learned potentials relaxed some other structures of this formula and put them higher, and DFT didn't calculate them, so one may still be lower."], "on_the_method": {"known_error": "This sort of defect wasn't checked systematically, but donors' levels deeper than 0.1 eV were 0.3 eV from measured ones on average, and anion vacancies' 0.5 eV."}}, "run_times": {"this_property": ["Our DFT code, r²SCAN single point (20 atoms, 72 k-points): 14 s on 4 vCPUs (AMD EPYC).", "Our DFT code, HSE06 single point with band energies (20 atoms, 40 k-points, bands at 7 k-points): 95 s on 16 vCPUs (AMD EPYC).", "Our DFT code, r²SCAN single point with band energies (20 atoms, 120 k-points, bands at 4 k-points): 5 s on 16 vCPUs (AMD EPYC).", "Our DFT code, r²SCAN DFPT Γ-point phonons, permittivity and Born charges with their ground state (20 atoms, 72 k-points, further k-points of its own for the field's response): 46 s on 16 vCPUs (AMD EPYC).", "pydefect, finite-size charge corrections, 33 runs: 2 to 3 s each on 4 vCPUs, summing to 68 s.", "Its runs, timed or not, include those on the perfect crystal, and the semilocal search for the defect's structures."]}}